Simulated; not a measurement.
{"formula": "CaZnSbF", "space_group": "P4/nmm", "property": "orbital make-up of the electronic states", "method": {"name": "r²SCAN, with Löwdin's projections of the states", "program": "our DFT code", "known_error": "In our tests on 61 crystals, our DFT code and VASP agreed within 0.05 eV on a centre and 1 point on a share nine times in ten, but another choice of orbitals often changes a share by 10 to 60% of itself, and typically moves a centre by 0.1 eV, or by 0.3 for an early metal's d and 0.7 for a metal's p."}, "notes": ["Our DFT code projects the states on free atoms' orbitals, made orthogonal by Löwdin's method, and our own script averages over energy, so counts and shares are approximate.", "A shell's centre is the mean energy of the middle 80% of its filled states, over all its element's atoms, and its marks are the means around their 10% and 90% points. Its count includes its share of the bonds, so a formally empty shell has one too.", "What a shell has below the lowest energy that is counted, as in the 2s bands of N, O and F, is left out, so its count can be short.", "In our tests against measurement (in arXiv:1505.05245 and arXiv:2007.11150), r²SCAN put the d states of Zn and Cd 1.6 to 3.2 eV too high.", "Energies are from the valence-band top, and states are counted down to −12 eV, or −17 for Zn 3d and Sb 5s. A shell may have gaps between its marks, so its centre is a mean and needn't be a level. Weight in a distant band can pull a mark far out, and the centre too.", "The shares of the highest filled and the lowest empty state are means over any states that are degenerate with them. Those within 0.3 eV can differ, since a flatter band nearby can outweigh that state.", "The empty d shell of Ca is projected on for the shares, and not for the counts.", "The d shell of Ca is wide enough to take in part of the neighbours' states, so its weight in the filled states can be too high.", "These states are calculated without spin–orbit coupling, which would split Sb 5p.", "The remaining notes are on the crystal's structure and ground state.", "With spin–orbit coupling a gap in r²SCAN is usually too narrow, so it needn't be nearer the real one than the gap without."], "caution": "Some of these results are doubtful; see the notes after them.", "values": {"filled_shells": {"Zn 3d": {"electrons_per_atom": 10.0, "centre_eV": -7.79, "lower_mark_eV": -8.1, "upper_mark_eV": -7.5}, "Sb 5s": {"electrons_per_atom": 1.8, "centre_eV": -9.51, "lower_mark_eV": -10.9, "upper_mark_eV": -5.2}, "Sb 5p": {"electrons_per_atom": 4.7, "centre_eV": -2.71, "lower_mark_eV": -5.7, "upper_mark_eV": -0.9}, "F 2p": {"electrons_per_atom": 5.8, "centre_eV": -7.19, "lower_mark_eV": -7.8, "upper_mark_eV": -6.7}}, "shares_within_0.3_eV_of_the_valence_band_top_percent": {"Sb 5p": 83, "Ca 3d": 10, "Zn 3d": 3, "Sb 5s": 1, "F 2p": 1, "the rest": 3}, "shares_within_0.3_eV_of_the_conduction_band_bottom_percent": {"Ca 3d": 8, "Sb 5p": 3, "Zn 3d": 1, "the rest": 87}, "shares_of_the_highest_filled_state_percent": {"Sb 5p": 86, "Ca 3d": 11, "Zn 3d": 2, "the rest": 1}, "shares_of_the_lowest_empty_state_percent": {"Ca 3d": 10, "Zn 3d": 1, "the rest": 89}}, "structure": {"origin_choice": 2, "cell": {"a": 4.162, "c": 9.204}, "sites": [["Ca", "2c", 0.25, 0.25, 0.3717], ["Zn", "2a", 0.75, 0.25, 0], ["Sb", "2c", 0.25, 0.25, 0.812], ["F", "2b", 0.75, 0.25, 0.5]], "relaxed_in": "r²SCAN", "starting_structure": "a calculated one from the Alexandria database"}, "ground_state": {"method": "r²SCAN", "program": "our DFT code", "energy_above_hull_meV_per_atom": 44, "magnetic_order": "none"}, "notes_on_the_results": {"notes": ["The rest of the states lies in shells that aren't named, such as most elements' outer s, or in no orbital, as between the atoms. At the conduction-band bottom it is so large that the named shells are a poor description. Most metals' empty p shells aren't projected on, so their neighbours' counts and shares take in part of that weight.", "The remaining notes are on the crystal's structure and ground state.", "Without spin–orbit coupling, a narrow gap in r²SCAN of a compound of Sb, Te, Hg or Tl can be too wide as well as too narrow."]}, "run_times": {"this_property": ["Our DFT code, r²SCAN single point with density of states, 2 runs (8 atoms, 196 k-points, 1,014-point k-mesh for the density of states): 8 to 10 s each on 16 vCPUs (AMD EPYC).", "Of these, the runs added for the analysis of the shells (methods run: r²SCAN) used 2.1 vCPU-minutes.", "Of these, the runs added for the analysis of the band edges (methods run: r²SCAN) used 2.7 vCPU-minutes.", "A calculation may also rest on runs that weren't added for it."]}}